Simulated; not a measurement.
{"material": "amorphous Mo₆₈Ta₂₆Si₆", "nominal_atomic_percent": {"Mo": 68.0, "Si": 6.0, "Ta": 26.0}, "how_its_cells_were_made": "The learned potential PET-MAD-S 1.6 cooled 6 melts of about 100 atoms (starting temperature 2800 to 3400 K) at 30 to 100 K/ps, with its pressure corrected to DFT's, to 45% of their starting temperature, and then to 300 K in a few ps. VASP, in r²SCAN at one k-point, without spin, then relaxed each glass's atoms and volume at 0 K. So fast a quench leaves more disorder than a real glass has, and the composition may really crystallise or unmix.", "cell": "Number 3 of 6. One cell's values scatter about the glass's.", "atoms_in_the_cell": {"Mo": 68, "Si": 6, "Ta": 26}, "structure": {"method": "A learned potential's quench, relaxed in r²SCAN by VASP.", "cubic_cell_side_angstrom": 11.821, "positions_angstrom": {"Mo": [[9.47, 4.14, 0.11], [4.54, 2.28, 8.33], [6.55, 0.59, 0.84], [7.16, 1.45, 8.45], [1.98, 4.57, 0.21], [11.44, 9.32, 7.29], [7.02, 7.2, 4.21], [2.77, 8.95, 3.79], [4.51, 8.5, 6.07], [10.22, 5.95, 10.18], [0.36, 1.47, 9.3], [2.89, 6.72, 1.65], [1.65, 5.17, 6.45], [0.59, 0.2, 6.74], [6.47, 1.22, 3.33], [0.66, 4.6, 9.75], [11.2, 5.54, 1.47], [7.1, 10.32, 3.11], [1.67, 2.86, 7.68], [2.51, 10.32, 6.43], [5.28, 7.48, 0.15], [8.92, 1.88, 1.42], [3.87, 6.51, 7.59], [6.7, 9.68, 5.76], [1.21, 10.78, 2.29], [2.28, 11.81, 4.32], [3.89, 4.01, 6.03], [10.63, 1.98, 5.99], [10.11, 7.16, 3.5], [9.63, 7.12, 7.99], [7.39, 5.63, 11.81], [10.7, 2.75, 2.91], [5.68, 6.0, 2.36], [3.77, 6.43, 4.46], [3.31, 1.24, 6.28], [8.53, 5.46, 5.83], [10.88, 4.52, 7.48], [1.85, 0.21, 11.68], [7.86, 0.29, 5.88], [11.27, 6.85, 5.97], [1.16, 6.39, 3.91], [2.76, 8.88, 8.47], [5.87, 3.23, 10.43], [9.87, 7.63, 0.64], [5.99, 1.93, 5.9], [5.0, 8.73, 2.78], [10.55, 0.24, 10.84], [4.53, 4.94, 0.12], [3.42, 4.42, 2.82], [11.62, 9.92, 0.37], [10.19, 9.84, 2.78], [7.11, 7.2, 7.45], [6.11, 4.19, 4.28], [10.07, 2.88, 9.18], [7.69, 7.99, 1.76], [4.01, 10.21, 10.4], [3.45, 4.57, 9.17], [10.91, 4.7, 4.52], [9.04, 0.34, 3.49], [1.68, 1.73, 2.07], [5.05, 0.71, 10.6], [2.63, 2.48, 10.57], [6.1, 4.24, 7.51], [8.42, 2.97, 4.42], [0.53, 8.12, 2.11], [5.3, 11.22, 7.64], [11.65, 0.42, 3.99], [5.76, 6.02, 9.63]], "Si": [[1.95, 7.79, 6.12], [10.17, 11.03, 5.75], [11.07, 0.43, 1.49], [0.98, 4.12, 2.55], [8.48, 3.07, 6.97], [5.71, 6.01, 5.88]], "Ta": [[4.15, 2.33, 0.93], [2.7, 9.15, 0.58], [11.7, 2.69, 0.07], [1.28, 2.83, 4.88], [8.36, 9.72, 7.82], [8.54, 5.17, 2.66], [9.11, 8.54, 5.41], [0.53, 7.33, 11.29], [7.37, 10.93, 10.01], [0.68, 6.98, 8.49], [7.84, 7.95, 10.49], [4.06, 2.08, 3.8], [5.58, 8.73, 8.89], [5.98, 9.89, 0.38], [0.21, 9.36, 4.67], [0.8, 10.41, 9.58], [8.86, 10.56, 0.61], [4.1, 11.39, 1.98], [10.21, 9.19, 9.9], [3.13, 7.01, 10.38], [6.68, 3.47, 1.56], [4.85, 11.14, 4.8], [2.8, 0.27, 8.77], [9.79, 0.2, 8.23], [8.17, 4.78, 9.06], [8.23, 1.79, 10.78]]}}, "density": {"method": "The volume that VASP's r²SCAN gave after the learned potential's quench.", "known_error": "Against 31 measured amorphous metals it was 3% high on average, and its root-mean-square error in a change was 9%.", "g_per_cm3": 11.5}, "resistivity": {"method": "Calculated by the Kubo–Greenwood formula, in r²SCAN without spin, by our plane-wave PAW DFT code, at 500 eV on a shifted 3×3×3 mesh. The formula's delta function is broadened to a half-width of 0.1 eV at 1/e of its height. The conductivity is averaged over the axes. The structure is VASP's relaxed one, with no thermal motion, so the temperature enters only by the Fermi function. Spin–orbit coupling, localisation beyond the cell, and a real sample's impurities, voids and surfaces are left out.", "known_error": "It narrowly missed our bar on 93 measured amorphous metals with under 40% of Mn, Fe and Co. It was about 10% low on average, and the root-mean-square error of the logarithm was 26% (32% among films), against 53% for one constant. By a split made afterwards, the 71 that are based on transition metals give 21% against 28%, with 83% of clearly different pairs in the right order, where our bar is 85%. All ten that measure over 300 µΩ cm came out at 0.4 to 0.7 of that. Only one of the 93 held nitrogen, and none was a boride or phosphide of an early transition metal.", "at_300_k_microohm_cm": 117.0, "at_other_broadenings_microohm_cm": {"0.05 eV": 114.0, "0.2 eV": 118.0, "0.4 eV": 117.0}, "notes_on_the_results": {"cautions": ["Among the checked alloys that were calculated at 100 to 200 µΩ cm, one constant did as well as this method (22%), so a small difference from another such alloy may not be real."]}}, "density_of_states": {"method": "Our sums over the same levels, in r²SCAN without spin, by our plane-wave PAW DFT code, each broadened by exp(−x²/s²) with s = 0.15 eV, and counting both spins.", "known_error": "It wasn't checked against measurements. A measured Sommerfeld coefficient is larger than the bare one, by the electrons' coupling to vibrations and spins.", "at_the_fermi_level_per_ev_and_atom": 0.8}, "run_times": ["r²SCAN ground state and Kubo–Greenwood sums in our DFT code (100 atoms): 385 s on 16 vCPUs (AMD EPYC)."]}